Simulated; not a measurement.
{"formula": "MgPd3O6", "space_group": "Cmmm", "property": "electronic permittivity and Born charges", "method": {"name": "HSE06 perturbation theory, with the ions held, on the structure from r²SCAN", "program": "dft", "known_error": "In our tests of HSE06 on 19 crystals without moments, the electronic permittivity was typically 2% from the measured one, and at worst 35% too low."}, "notes": ["The indices and the reflectance, at normal incidence, hold well below the gap and above the vibrations, and the polarisability is by Clausius and Mossotti's relation. A single permittivity is a mean over directions, and the single index and the reflectance follow from the mean electronic permittivity. The principal indices are listed lowest first, and the birefringence is their spread.", "Tensors have x along a and y in the plane of a and b, and a Born tensor is that of the atom at its site's listed position, with a row for each direction of the field. An element's sites are numbered in the structure's order.", "The structure's stability wasn't tested in HSE06."], "caution": "Some of these results are doubtful; see the notes after them.", "structure": {"cell": {"a": 7.088, "b": 9.879, "c": 3.13}, "sites": [["Mg", "2a", 0, 0, 0], ["Pd", "2b", 0.5, 0, 0], ["Pd", "4f", 0.25, 0.25, 0.5], ["O", "4j", 0, 0.1496, 0.5], ["O", "8p", 0.2104, 0.3734, 0]], "relaxed_in": "r²SCAN", "starting_structure": "a calculated one from the Open Quantum Materials Database"}, "values": {"electronic_permittivity": 9.06, "refractive_index": 3.01, "principal_refractive_indices": [2.787, 2.992, 3.234], "birefringence": 0.447, "reflectance_below_the_gap": 0.251, "electronic_polarisability_Å3_per_formula_unit": 19.1, "electronic_permittivity_tensor": [[8.95, 0, 0], [0, 7.77, 0], [0, 0, 10.5]], "born_charges_e": [{"site": "Mg", "mean": 2.19, "tensor": [[1.6, 0, 0], [0, 3.11, 0], [0, 0, 1.84]]}, {"site": "Pd1", "mean": 0.83, "tensor": [[2.19, 0, 0], [0, 1.48, 0], [0, 0, -1.19]]}, {"site": "Pd2", "mean": 3.5, "tensor": [[2.87, 1.85, 0], [0.66, 1.66, 0], [0, 0, 5.96]]}, {"site": "O1", "mean": -1.77, "tensor": [[-3.32, 0, 0], [0, -1.22, 0], [0, 0, -0.78]]}, {"site": "O2", "mean": -1.62, "tensor": [[-0.73, 0.6, 0], [0.64, -1.37, 0], [0, 0, -2.75]]}]}, "ground_state": {"method": "r²SCAN", "program": "dft", "energy_above_hull_meV_per_atom": 0, "magnetic_order": "none"}, "notes_on_the_results": {"notes": ["Where the gap without exact exchange is narrow or closed, as it is here, HSE06's electronic permittivity can be far off.", "The remaining notes are on the crystal's structure and ground state.", "In r²SCAN, a gap as narrow as this crystal's is often half the real one, or less."]}, "run_times": {"this_property": ["HSE06 single point (10 atoms, 72 k-points): 12 s on 16 vCPUs (Intel Xeon).", "HSE06 DFPT permittivity and Born charges with their ground state (10 atoms, 72 k-points, further k-points of its own for the field's response): 2.8 min on 16 vCPUs (Intel Xeon).", "Together these used 47 vCPU-minutes."]}}